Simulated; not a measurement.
{"formula": "CdBeS2", "space_group": "Pna2_1", "property": "spontaneous polarisation and its reversal", "method": {"name": "r²SCAN, by the Berry phase along a path from a relaxed non-polar structure, at 0 K", "program": "The DFT code, with our own scripts for that structure, the path, the branch and the barrier", "known_error": "In our tests on 22 ferroelectric phases, the polarisation at 0 K was typically 28% from the one measured at finite temperature and usually too high, by half or more in all five with barriers under 5 meV per atom. At worst it was 6.6 times the measured one in SrBi₂Ta₂O₉ and 3.5 times in Sn₂P₂S₆, or 1.9 and 2.3 times other published values, which we took up only after seeing those misses. No measurement tests the barrier or the field."}, "notes": ["The polarisation is the change from the reference, a non-polar structure halfway to the reversed crystal, on the one branch that the Berry phase follows over 7 points of a path from there to the crystal, which are interpolated and not relaxed. It is the charge that this route carries, and one that moves other atoms, or turns whole molecules, can give another size or the opposite sign.", "The reference was relaxed with its symmetry held, and is given with its own axes, origin and order of sites.", "The shifts of the crystal's sites run from the reference to the crystal, and are measured from the mean of the S atoms.", "The reference is the top of the path. Another route could be easier.", "The ideal field comes from the path's steepest slope of the energy against the polarisation, with the whole crystal turning over at once. Real crystals switch at far lower fields, by moving the walls between domains, if they don't break down first.", "Of six far references that were found, DFT was given only the two that a learned potential, PET-OMat, chose after relaxing each itself. No value here is the potential's.", "Beside a near reference, a far one is taken for the top of the polar well only where a firm path with a low barrier leads to it.", "The remaining notes are on the crystal's structure and ground state.", "The gap in r²SCAN is typically 20 to 30% too narrow, by our tests."], "caution": "Some of these results are doubtful; see the notes after them.", "values": {"spontaneous_polarisation_μC_per_cm2": 64.5, "switching_barrier_upper_bound_meV_per_atom": 194, "polar_well_depth_upper_bound_meV_per_atom": 194, "ideal_switching_field_upper_bound_MV_per_cm": 37.5, "its_components_along_the_axes_μC_per_cm2": {"c": -64.5}, "quanta_between_branches_μC_per_cm2": {"c": 32.5}, "shifts_along_the_polarisation_Å": {"Cd": 0.78, "Be": 0.78, "S1": -0.21, "S2": 0.21}, "reference_band_gap_eV": 2.47, "reference_energy_above_the_crystal_meV_per_atom": 194, "reference_structure": {"space_group": "Pnma", "cell": {"a": 6.579, "b": 6.429, "c": 7.871}, "sites": [["Cd", "4c", 0.0849, 0.25, 0.1132], ["Be", "4c", 0.0775, 0.25, 0.6347], ["S", "4c", 0.3903, 0.25, 0.6563], ["S", "4c", 0.4536, 0.25, 0.0964]]}}, "structure": {"cell": {"a": 6.443, "b": 7.657, "c": 6.196}, "sites": [["Cd", "4a", 0.0892, 0.1223, 0], ["Be", "4a", 0.0707, 0.6257, 0.0008], ["S", "4a", 0.0502, 0.596, 0.6592], ["S", "4a", 0.1111, 0.1543, 0.5927]], "relaxed_in": "r²SCAN", "starting_structure": "a calculated one from the Alexandria database"}, "ground_state": {"method": "r²SCAN", "program": "dft", "energy_above_hull_meV_per_atom": 31, "magnetic_order": "none"}, "notes_on_the_results": {"notes": ["The path has a gap at every point that was calculated.", "The search went on to far references, which take a large shear, or a shift of over 1.2 Å for some atom or 0.56 Å as a root mean square. Their paths' values are printed only for comparison, since a real crystal may well not switch by so long a route.", "A far one, in space group C222_1, lies 119 meV per atom above the crystal. Its unrelaxed path's barrier is 253 meV per atom, and it carries 33.0 μC/cm².", "A far one, in space group I4_1/amd, lies 408 meV per atom above the crystal. Its unrelaxed path's barrier is 408 meV per atom, and it carries 64.5 μC/cm²."]}, "run_times": {"this_property": ["r²SCAN relaxation, 4 runs (16 atoms): from 12 s (32 k-points, 2 steps) to 46 s (32 k-points, 15 steps) on 4 vCPUs (AMD EPYC), summing to 1.7 min.", "r²SCAN relaxation, 3 runs (16 atoms): from 10 s (120 k-points, 2 steps) to 10 s (144 k-points, 2 steps) on 16 vCPUs (AMD EPYC), summing to 30 s.", "r²SCAN single point with band energies, 2 runs (16 atoms): 12 s (36 k-points, bands at 56 k-points) and 12 s (32 k-points, bands at 55 k-points) on 16 vCPUs (AMD EPYC).", "r²SCAN single point with band energies, 5 runs: from 8 s (8 atoms, 180 k-points, bands at 154 k-points) to 14 s (16 atoms, 32 k-points, bands at 11 k-points) on 4 vCPUs (AMD EPYC), summing to 48 s.", "r²SCAN single point with Berry-phase polarisation, 19 runs (16 atoms): from 37 s (150 k-points) to 91 s (180 k-points) on 4 vCPUs (AMD EPYC), summing to 21 min.", "r²SCAN single point with Berry-phase polarisation, 9 runs (16 atoms, 150 k-points): 41 to 52 s each on 16 vCPUs (AMD EPYC), summing to 6.8 min.", "The learned potential PET-OMat, screening of polarisation-switching paths (16 atoms, 6 paths): 25 s on 4 vCPUs (Intel Xeon).", "r²SCAN single point, 2 runs: 7 s (8 atoms, 300 k-points) and 31 s (16 atoms, 128 k-points) on 4 vCPUs (AMD EPYC).", "Together these used 3.7 vCPU-hours."]}}